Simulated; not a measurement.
{"formula": "Ti7MoN8", "space_group": "Fm-3m", "property": "electron–phonon coupling and superconductivity", "method": {"name": "An attempt at harmonic phonons and their coupling to the electrons by linear response in r²SCAN, without spin–orbit coupling", "program": "dft", "known_error": "In our tests, several metals that have been made had an imaginary phonon in PBEsol, and of the 48 that didn't, three had one in r²SCAN."}, "structure": {"cell": {"a": 8.484}, "sites": [["Ti", "4a", 0, 0, 0], ["Ti", "24d", 0, 0.25, 0.25], ["Mo", "4b", 0.5, 0.5, 0.5], ["N", "8c", 0.25, 0.25, 0.25], ["N", "24e", 0.2448, 0, 0]], "relaxed_in": "r²SCAN", "starting_structure": "an ordered model of a disordered alloy, made by putting other elements into a structure from the Materials Project or the Crystallography Open Database and relaxing it with the learned potential PET-OMat"}, "values": {"electron_phonon_coupling_lambda": null, "superconducting_temperature_K": null}, "ground_state": {"method": "r²SCAN", "program": "dft", "energy_above_hull_meV_per_atom": 29, "magnetic_order": "none"}, "notes_on_the_results": {"notes": ["No value is given. In r²SCAN it has an imaginary harmonic phonon, of 9.8i meV at Γ. The crystal may distort, or be held by its atoms' own motion, or the functional may be wrong. Over the three modes of that frequency, Ti has 42% of the atoms' mean square displacement, Mo 38% and N 21%. Of the mean square motion between Ti and its nearest neighbours (N), 21% is along the bonds and the rest across them. The run stops at the first phonon past about 2.5i meV, so any that it hadn't reached may be more strongly imaginary."]}, "run_times": {"this_property": ["r²SCAN single point, 2 runs (16 atoms): 8 s (4×4×4 k-mesh) and 15 s (9×9×9 k-mesh) on 4 vCPUs (AMD EPYC).", "r²SCAN relaxation (16 atoms, 7×7×7 k-mesh, 4 steps): 9 s on 16 vCPUs (AMD EPYC).", "r²SCAN DFPT electron–phonon coupling with its ground state, Boltzmann resistivity and Eliashberg equations, stopped early after an imaginary phonon (16 atoms, 6×6×6 k-mesh, 2×2×2 q-mesh): 7.6 min on 60 vCPUs (Intel Xeon).", "Together these used 7.7 vCPU-hours."]}}